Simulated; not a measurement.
{"formula": "InAlP2", "space_group": "P-4m2", "property": "band gap under pressure", "method": {"name": "r²SCAN, from cells of slightly less and more volume with the shape and atoms relaxed, at 0 K", "program": "dft", "known_error": "In our tests of r²SCAN on nine mostly stiff crystals without moments, the gap's dE/d ln V was on average 1.0 eV from the measured one and its dE/dP 7 meV per GPa, though a soft crystal's error per GPa can be many times that."}, "notes": ["The remaining notes are on the crystal's structure and ground state.", "The gap in r²SCAN is typically 20 to 30% too narrow, by our tests."], "caution": "Some of these results are doubtful; see the notes after them.", "values": {"gap_slope_with_pressure_meV_per_GPa": -21.6, "gap_slope_with_log_volume_eV": 1.71, "least_direct_gap_slope_with_log_volume_eV": null, "hydrostatic_bulk_modulus_GPa": 79.1}, "structure": {"cell": {"a": 4.017, "c": 5.693}, "sites": [["In", "1a", 0, 0, 0], ["Al", "1c", 0.5, 0.5, 0.5], ["P", "2g", 0, 0.5, 0.2725]], "relaxed_in": "r²SCAN", "starting_structure": "a calculated one, made by putting other elements into a structure from the Materials Project or the Crystallography Open Database and relaxing it with the learned potential PET-OMat"}, "ground_state": {"method": "r²SCAN", "program": "dft", "energy_above_hull_meV_per_atom": 14, "band_gap_eV": 1.91, "magnetic_order": "none"}, "notes_on_the_results": {"notes": ["With 2% less and more volume (steps of 0.02 in ln V), and the shape and atoms relaxed, the pressure changes by +1.65 and −1.51 GPa, which is a bulk modulus of 79.1 GPa. Each 1% of volume changes a by 0.33% and c by 0.34%.", "The r²SCAN gap changes by −35 meV when squeezed and by +33 meV when stretched, so dE/d ln V is 1.71 eV and dE/dP is −21.6 meV per GPa.", "The least direct gap changes by +18 meV when squeezed and by −41 meV when stretched. Those make no single slope. The squeezed side alone gives a dE/d ln V of −0.88 eV and the stretched side −2.04, and neither counts as a result.", "The remaining notes are on the crystal's structure and ground state.", "Another structure of this formula, one from Alexandria in space group I-42d, lies 14 meV per atom below the crystal."]}, "run_times": {"this_property": ["r²SCAN relaxation in a fixed cell, 5 runs (4 atoms, 392 k-points): from 8 s (1 step) to 12 s (3 steps) on 4 vCPUs (AMD EPYC), summing to 48 s.", "r²SCAN single point with band energies, 3 runs (4 atoms, 96 k-points): from 5 s (bands at 45 k-points) to 7 s (bands at 66 k-points) on 4 vCPUs (AMD EPYC), summing to 18 s.", "Together these used 4.4 vCPU-minutes."]}}